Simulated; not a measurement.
{"formula": "Li2PdP2O7", "space_group": "Imma", "property": "large polarons", "method": {"name": "r²SCAN, by Fröhlich's model and Feynman's solution of it, from the band masses, the Born charges and the vibrations at Γ", "program": "dft", "known_error": "In our tests on six simple semiconductors and halides, the electrons' coupling lay within 20% of the value that follows from measurements in five (listed by Devreese, arXiv:cond-mat/0004497) and was half of it in CuCl (whose measured phonon we took from memory), and holes, edges of d or f bands and compounds of Pb, Bi or Po weren't tested."}, "notes": ["Masses are in electron masses, at the polar phonons' energy from each band edge, and α is the Fröhlich coupling. The model leaves out short-range forces, which can trap a carrier whatever its α.", "Here k is in the reciprocal vectors of the cell that is given.", "The remaining notes are on the crystal's structure and ground state.", "A real form can lie above another if it is made at high pressure or temperature. DFT can also misrank two forms, as r²SCAN puts rutile above anatase, and hcp Co above bcc.", "In our tests on compounds of Rh, Ir, Pd, Pt or Au with oxygen or a halogen, the gap in r²SCAN was typically 30 to 50% narrower than HSE06's, which may itself be too wide."], "caution": "Some of these results are doubtful; see the notes after them.", "structure": {"cell": {"a": 6.39, "b": 13.036, "c": 7.176}, "sites": [["Li", "8g", 0.25, 0.0212, 0.25], ["Pd", "4c", 0.25, 0.25, 0.25], ["P", "8h", 0, 0.1399, 0.5549], ["O", "4e", 0, 0.25, 0.6555], ["O", "8h", 0, 0.0585, 0.7019], ["O", "16j", 0.2003, 0.1352, 0.4352]], "relaxed_in": "r²SCAN", "starting_structure": "a measured one from the Crystallography Open Database"}, "values": {"electron_frohlich_coupling": 4.68, "electron_polaron_binding_meV": null, "electron_polaron_mass_m_e": null, "hole_frohlich_coupling": 4.2, "hole_polaron_binding_meV": 376, "hole_polaron_mass_m_e": null, "mean_longitudinal_polar_phonon_meV": 85}, "ground_state": {"method": "r²SCAN", "program": "dft", "energy_above_hull_meV_per_atom": 7, "magnetic_order": "none"}, "notes_on_the_results": {"notes": ["ε∞ is 2.87 and ε₀ is 4.88, and 1/ε∞ − 1/ε₀, as a mean over directions, is 0.143. The longitudinal polar modes that screen most lie between 56 and 152 meV.", "Electrons, at the zone-boundary point k = (0, 0.5, 0.5): the conductivity mass is 5.3, and α uses ⟨√m⟩² = 6.2. Summed over the polar modes, α is 4.68, and with a mean phonon of 86 meV the length √(ħ/2mω) is 2.7 Å. The polaron is bound by 432 meV, and its mass is 35. With the band's anisotropy, the coupling adds to the polaron's mass, to first order, as α = 6.47 would in a round band. By direction and band, the masses run from about 2.7 to 200 or more, so one mass stands for them only roughly. The polaron's binding and mass count as no value, and α is rough, since the length is too short for a model that treats the crystal as a continuum.", "Holes, at Γ: the conductivity mass is 1.4, and α uses ⟨√m⟩² = 4.7. Summed over the polar modes, α is 4.20, and with a mean phonon of 84 meV the length √(ħ/2mω) is 3.1 Å. The polaron is bound by 376 meV, and its mass is 18. With the band's anisotropy, the coupling adds to the polaron's mass, to first order, as α = 8.68 would in a round band. By direction and band, the masses run from about 0.44 to 420 or more, so one mass stands for them only roughly. The polaron's mass counts as no value, since at so strong a coupling it rises steeply with any error in α, and the carrier may trap itself. Many carriers would lie further from the edge than the band was followed, so the conductivity mass and the polaron's mass are rough. At the zone-boundary point k = (0, 0.5, 0.5) the valence bands are within 0.03 eV of this edge, which a parabola with that conductivity mass wouldn't be, so the holes' values are rough.", "Each band within 0.12 eV of an edge is calculated out to 0.4 Å⁻¹ from it, and interpolated smoothly between the calculated directions. The conductivity mass is from the carriers' mean squared speed in those bands, by Boltzmann's weights. Their kT is set to two fifths of the phonons' energy, so that a parabolic band's current would be carried at that energy.", "For the coupling and the range of masses, a band is taken as a parabola in each direction, which understates α and the polaron's mass where it flattens further out. Where it doesn't reach the phonons' energy, the parabola is fitted where it comes nearest to that, and is rough. In the coupling, a split-off band counts by its Boltzmann factor at 300 K, or is left out if it's over 0.04 eV away and flat in some direction. A polaron's mass is the conductivity mass times the factor that Feynman's whole solution gives for the ellipsoid that best fits its band.", "With so narrow a calculated gap, ε∞ and a light band's mass can be far off, and the polarons' values with them.", "The remaining notes are on the crystal's structure and ground state.", "The crystal's relaxation moved far from the starting structure.", "Its volume ends 9% larger and its cell's c ends 23% longer than in the measured structure from which it began, which is beyond the usual error.", "The crystal lies 7 meV per atom above another structure of this formula, one built by analogy with a form of Na₂PdP₂O₇, in space group Imma too but with its atoms arranged differently."]}, "run_times": {"this_property": ["r²SCAN DFPT Γ-point phonons, permittivity and Born charges with their ground state (24 atoms, 75 k-points, further k-points of its own for the field's response): 86 s on 16 vCPUs (AMD EPYC).", "r²SCAN single point with band energies, 2 runs (24 atoms, 32 k-points): 12 s (bands at 56 k-points) and 17 s (bands at 105 k-points) on 16 vCPUs (AMD EPYC).", "r²SCAN single point with band energies (24 atoms, 32 k-points, bands at 169 k-points): 61 s on 4 vCPUs (Intel Xeon).", "Together these used 35 vCPU-minutes."]}}